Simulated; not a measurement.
{"formula": "Lu", "space_group": "P6_3/mmc", "property": "relaxed structure and ground state", "method": {"name": "r²SCAN0", "program": "dft", "in_general": "The crystal is relaxed with density functional theory in a plane-wave PAW code, using r²SCAN0, a hybrid of r²SCAN with a quarter of exact exchange, with spin. DFT starts from a learned potential's guess (PET-MAD or PET-OMat) where that lies near the starting structure, and from the starting structure too where the guess goes far. A few collinear magnetic orders are tried wherever a moment survives, and the relaxation keeps the starting symmetry unless such an order lowers it. All this is at 0 K, for perfectly ordered crystals, without zero-point energy, spin–orbit coupling, a Hubbard U or long-range dispersion forces. Here r²SCAN relaxes each crystal first and searches its magnetic orders. r²SCAN0 then relaxes it again on a coarser k-mesh, and its energy is corrected to the usual mesh by the change that r²SCAN shows between the two. In HSE06, where we tested it, that leaves an error of about 2 meV per atom in an insulator, and up to 20 in a metal. Where both functionals give a crystal no moments and a gap of over 0.15 eV, and r²SCAN shows that the coarser mesh displaces its structure, that is corrected in the same way.", "caveats": ["In a magnetic alloy or element, r²SCAN0 has several states of the d orbitals, and one of lower symmetry may lie below this one. In our tests in HSE06 one did in four of eight such metals, by 0.04 to 0.21 eV per atom. Opposed spins can themselves lower the symmetry and reach such a state, so the difference between the two orders may be off by as much."]}, "notes": ["In a magnetic alloy or element, r²SCAN0 has several states of the d orbitals, and one of lower symmetry may lie below this one. In our tests in HSE06 one did in four of eight such metals, by 0.04 to 0.21 eV per atom. Opposed spins can themselves lower the symmetry and reach such a state, so the difference between the two orders may be off by as much.", "r²SCAN0 began from r²SCAN's result, and ran on a coarser k-mesh. Its energy is corrected to the usual mesh by the change that r²SCAN shows between the two, which in a metal leaves it uncertain by 5 to 20 meV per atom."], "values": {"volume_Å3_per_atom": 30.38, "density_g_per_cm3": 9.56, "formation_energy_eV_per_atom": 0.001, "band_gap_eV": 0.0, "magnetic_order": "ferromagnetic", "net_spin_moment_μB_per_formula_unit": 0.68, "largest_atomic_spin_moment_μB": 0.38}, "structure": {"cell": {"a": 3.515, "c": 5.677}, "sites": [["Lu", "2c", "1/3", "2/3", 0.25]], "relaxed_in": "r²SCAN0", "starting_structure": "a measured one from the Crystallography Open Database", "before_relaxation": {"space_group": "P6_3/mmc", "cell": {"a": 3.51, "c": 5.567}, "sites": [["Lu", "2c", "1/3", "2/3", 0.25]]}}, "measured": ["Measured at an unlisted temperature: a = 3.510 Å and c = 5.567 Å (Harris and Raynor, Journal of the Less-Common Metals 17, 336, 1969; COD 1538083). The relaxed volume is 2.3% larger."], "notes_on_the_results": {"notes": ["Relaxed Lu: space group P6_3/mmc, 2 atoms in the primitive cell, 30.38 Å³ per atom, 9.56 g/cm³", "Neighbours: Lu has 12 Lu (6 at 3.49 and 6 at 3.52 Å) [anticuboctahedron].", "Formation energy: 0.001 eV per atom, from hcp Lu (space group P6_3/mmc, ferromagnetic in the lowest state that our search found in r²SCAN0, unlike the real metal).", "Magnetism: ferromagnetic, with a net moment of 0.68 μB per formula unit (μ₀M = 0.260 T). The moments within atomic spheres, whose radii are about 0.4 of each atom's shortest bond and so grow with it, are Lu 0.38 μB. r²SCAN searched the magnetic orders from eight collinear starts, and its best with opposed spins was then relaxed in r²SCAN0 too. In r²SCAN0 that lies 20.0 meV per Lu above parallel spins, give or take 20 on these k-meshes, which is too little to rank them. In r²SCAN itself, the best order with opposed spins lies 11.7 meV per Lu above parallel spins.", "r²SCAN had relaxed the crystal to 29.29 Å³ per atom.", "Band gap (r²SCAN0): none, so it is a metal."]}, "run_times": {"this_calculation": ["r²SCAN single point, 11 runs: from 5 s (2 atoms, 196 k-points, spin-polarised) to 5.0 min (4 atoms, 576 k-points, spin-polarised, light settings) on 4 vCPUs, summing to 16 min.", "r²SCAN single point, 2 runs (spin-polarised): 34 s (8 atoms, 288 k-points, light settings) and 43 s (4 atoms, 1,800 k-points) on 16 vCPUs.", "r²SCAN relaxation (2 atoms, 2,025 k-points, spin-polarised, 4 steps): 51 s on 4 vCPUs (AMD EPYC).", "r²SCAN relaxation, 4 runs (spin-polarised): from 18 s (4 atoms, 484 k-points, 4 steps) to 2.2 min (4 atoms, 2,166 k-points, 5 steps) on 16 vCPUs (AMD EPYC), summing to 4.1 min.", "r²SCAN0 single point, 2 runs (spin-polarised): 2.8 min (2 atoms, 968 k-points) and 12 min (4 atoms, 484 k-points) on 16 vCPUs (Intel Xeon).", "r²SCAN0 relaxation, 2 runs (spin-polarised, 4 steps): 6.0 min (2 atoms, 968 k-points) and 24 min (4 atoms, 484 k-points) on 16 vCPUs (AMD EPYC).", "Together these used 15 vCPU-hours."]}}